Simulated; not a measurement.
{"formula": "HfZr5In4", "space_group": "P4/mmm", "property": "Bader charges", "method": {"name": "r²SCAN, with Bader's analysis of the density", "program": "our DFT code", "known_error": "In our tests on over 100 crystals, our DFT code's and VASP's mean charges of an element differed by 0.01 e in the median, and by about 0.3 e at most, in perchlorates, where our DFT code's match a calculation with all the electrons."}, "notes": ["Sites are numbered by element in the order of the structure's list, and are given only where an element's atoms differ by 0.05 e or more.", "A Bader charge is not an oxidation state: in a salt it's usually smaller, and in an alloy it also counts how the atoms share the space.", "Our own script averages the atoms' charges, and gives any maximum of the density on a bond between two like atoms of a non-metal or metalloid to those atoms.", "Electrons between the atoms, as in an electride, count as an atom's unless the density has a maximum there.", "The values leave out spin–orbit coupling."], "structure": {"cell": {"a": 3.154, "c": 22.36}, "sites": [["Hf", "1a", 0, 0, 0], ["Zr", "1d", 0.5, 0.5, 0.5], ["Zr", "2h", 0.5, 0.5, 0.1009], ["Zr", "2h", 0.5, 0.5, 0.3027], ["In", "2g", 0, 0, 0.2037], ["In", "2g", 0, 0, 0.4012]], "relaxed_in": "r²SCAN", "starting_structure": "a calculated one from the Alexandria database"}, "values": {"mean_charges_e": {"Hf": 0.12, "Zr": 0.68, "In": -0.89}, "charges_of_unlike_sites_e": {"Zr1": 0.88, "Zr2": 0.4, "Zr3": 0.88}, "mean_basin_volumes_Å3": {"Hf": 22.1, "Zr": 19.4, "In": 25.9}}, "ground_state": {"method": "r²SCAN", "program": "our DFT code", "energy_above_hull_meV_per_atom": 23, "magnetic_order": "none"}, "run_times": {"this_property": ["Our DFT code, r²SCAN single point with Bader charges (10 atoms, 484 k-points): 32 s on 4 vCPUs (AMD EPYC)."]}}